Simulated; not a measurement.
{"formula": "In2CrS4", "space_group": "Imma", "property": "Bader charges", "method": {"name": "r²SCAN, with Bader's analysis of the density", "program": "our DFT code", "known_error": "In our tests on over 100 crystals, our DFT code's and VASP's mean charges of an element differed by 0.01 e in the median, and by about 0.3 e at most, in perchlorates, where our DFT code's match a calculation with all the electrons."}, "notes": ["Sites are numbered by element in the order of the structure's list, and are given only where an element's atoms differ by 0.05 e or more.", "A Bader charge is not an oxidation state: in a salt it's usually smaller, and in an alloy it also counts how the atoms share the space.", "Our own script averages the atoms' charges, and gives any maximum of the density on a bond between two like atoms of a non-metal or metalloid to those atoms.", "Electrons between the atoms, as in an electride, count as an atom's unless the density has a maximum there.", "The remaining notes are on the crystal's structure and ground state.", "r²SCAN can give a metal moments that are too large, or that the real one lacks, and can choose the wrong order."], "caution": "The crystal's structure or ground state is in some doubt; see the notes after the results.", "values": {"mean_charges_e": {"In": 1.38, "Cr": 1.29, "S": -1.01}, "charges_of_unlike_sites_e": {"In1": 1.46, "In2": 1.3}, "mean_basin_volumes_Å3": {"In": 17.6, "Cr": 11.2, "S": 26.6}}, "structure": {"cell": {"a": 7.289, "b": 7.524, "c": 11.145}, "sites": [["In", "4a", 0, 0, 0], ["In", "4e", 0, 0.25, 0.6387], ["Cr", "4c", 0.25, 0.25, 0.25], ["S", "8h", 0, 0.0293, 0.2369], ["S", "8i", 0.2463, 0.25, 0.0127]], "relaxed_in": "r²SCAN", "starting_structure": "a calculated one from the Materials Project"}, "ground_state": {"method": "r²SCAN", "program": "our DFT code", "energy_above_hull_meV_per_atom": 45, "magnetic_order": "antiferromagnetic", "kind_of_order_is_decided_in_this_method": false}, "notes_on_the_results": {"notes": ["The remaining notes are on the crystal's structure and ground state.", "Learned potentials relaxed some other structures of this formula and put them higher, and DFT didn't calculate them, so one may still be lower.", "The magnetic order is undecided, since the lowest states are too close to rank with confidence.", "The ground state's bands, in r²SCAN, touch or overlap only slightly, and that functional can close a real gap."]}, "run_times": {"this_property": ["Our DFT code, r²SCAN single point with Bader charges (14 atoms, 300 k-points, spin-polarised): 72 s on 16 vCPUs (Intel Xeon)."]}}